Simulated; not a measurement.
{"material": "amorphous SiO₂/largely crystalline HfO₂ with an oxide layer of 50% Ag and 50% Sn", "family": "dipole layers between amorphous silica and largely crystalline hafnia", "design": {"dopant": "Ag", "codopant": "Sn", "share": 50}, "added_cations_1e14_per_cm2": {"Ag": 3.63, "Sn": 3.63}, "method": "Learned potentials made this structure. NEP89 quenched the two films, and PET-MAD relaxed them, and then, with every mass set to 25 u, melted the middle of the stack at 5000 K, held it at 3200 K for 4.5 ps, cooled it to 1400 K in 9 ps and then to 100 K, and relaxed it. r²SCAN at 500 eV (PAW, Γ point, dipole correction) then relaxed it for up to 12 steps, towards 0.12 eV/Å. Atoms tagged 0 stayed where the potentials put them, and those tagged 2 moved as one body. The undoped stacks' and crystalline oxides' values were calculated beforehand in the DFT code, with the same PAW files. A threshold shift is the vacuum step of a blank, which is the same stack with a layer of HfO₂, less this stack's.", "check_against_measurements": "This method missed its check: for six elements, differences between mean shifts were 0.32 V off, where 0.25 was allowed and predicting no change gives 0.44. That supports a large change's direction, and not its size. The other quantities are unchecked. No measured shift was compared for Ag. No measured shift was compared for Sn.", "limits": "There is no silicon channel, gate metal or fixed charge, and the layer was put at the interface by hand. The potentials have no explicit long-range electrostatics. PET-MAD's energies favour large dipoles more than r²SCAN's do, so it probably exaggerates differences between layers. The slab's free faces can set its gap. The melt's height is fixed by an assumed volume for each oxide, which the added thickness mostly repeats.", "note": "This is one small glass. Its step scatters from glass to glass by 0.6 to 1.2 V, depending on the layer, so only the mean of many is a prediction. A state's shares are as the DFT code divides it among the atoms, and another division would give other shares.", "zero_of_the_shifts": "The blank only adds HfO₂ to HfO₂, which should shift nothing, yet its vacuum step lies 0.26 ± 0.05 V from that of the stack with no layer, for an unknown cause. So the zero of these shifts is unsure by about that much, and those from the blank were mostly more negative than the measured ones.", "threshold_shift_of_all_cells_V": {"mean": -0.548, "standard_error": 0.089, "cells": 108, "mean_from_the_stack_with_no_layer": -0.274}, "r2SCAN": {"vacuum_step_hafnia_less_silica_eV": -1.529, "slab_gap_eV": 2.921, "highest_filled_state_shares": {"Si": 0.0, "O": 0.42, "Hf": 0.03, "Ag": 0.55, "Sn": 0.0}, "lowest_empty_state_shares": {"Si": 0.02, "O": 0.55, "Hf": 0.08, "Ag": 0.17, "Sn": 0.18}, "threshold_shift_V": -0.087, "largest_force_left_eV_per_angstrom": 0.026, "dopants": {"Ag": {"effective_coordination_number": 2.23, "oxygen_bond_angstrom": 2.199, "share_of_its_oxygens_on_Si": 0.33, "share_of_its_oxygens_on_Hf": 0.56}, "Sn": {"effective_coordination_number": 5.58, "oxygen_bond_angstrom": 2.07, "share_of_its_oxygens_on_Si": 0.05, "share_of_its_oxygens_on_Hf": 0.9}}, "Si_O_Si_bridges": 47, "oxygens_on_one_Si": 3, "O_O_bonds": 0}, "structure_from_the_learned_potentials": {"cell_angstrom": [10.5, 10.5, 29.0], "elements": "Si O Si O O O O O O Si O O O O Si Si O Si O Si O O O O Si O Si Si O O Si O O Si Si Si O O O Si O Si O O O Si Si Si Si O O O O O O O O O O O Si Si O O Si O O Si O O O O Hf O O O O O O O O O O O Hf Hf Hf O Hf O O O O O Hf Hf O O Hf O Hf O O O Hf O O O O Hf Hf O O Hf O O O O Hf Hf O O Hf Hf O O Hf O O Hf O O O Hf Hf O O O Hf O Hf O Hf O Ag Sn Ag O Ag O Ag O O O O Sn O O O Sn O Sn", "tags": "111010101100101011100001100001100000100110101101111001101110001000011100111121222112111212221112212122221211222122212111211211122111122112212222111111111111111111", "positions_angstrom": [[5.256, 9.702, 11.297], [10.326, 1.341, 10.42], [2.532, 9.564, 11.926], [9.895, 1.526, 6.229], [7.352, 4.936, 10.369], [2.95, 8.216, 5.507], [4.08, 9.15, 12.364], [3.954, 6.67, 8.932], [8.75, 3.176, 11.832], [9.683, 1.835, 11.824], [7.539, 0.433, 5.46], [5.524, 9.154, 5.432], [1.878, 8.163, 11.524], [8.316, 4.594, 7.872], [8.083, 9.752, 11.656], [4.426, 3.384, 8.755], [3.212, 2.028, 12.548], [7.011, 5.181, 8.777], [2.175, 2.487, 10.31], [0.412, 2.685, 6.772], [1.203, 8.597, 7.418], [1.874, 0.763, 8.396], [1.94, 2.366, 6.355], [8.296, 5.725, 12.67], [9.331, 6.967, 12.676], [10.326, 4.081, 6.207], [7.068, 9.426, 5.902], [8.041, 10.284, 8.502], [0.317, 2.795, 8.401], [5.355, 8.63, 10.084], [1.887, 1.57, 13.331], [9.375, 7.399, 7.452], [2.1, 6.208, 7.001], [9.219, 7.242, 5.835], [4.06, 9.236, 6.161], [2.875, 1.327, 7.206], [2.58, 3.455, 17.688], [3.12, 4.274, 8.426], [8.546, 5.795, 5.51], [7.656, 4.433, 11.9], [6.576, 9.61, 12.254], [1.636, 7.568, 6.228], [8.804, 8.352, 11.983], [5.764, 4.244, 8.401], [6.459, 6.762, 8.509], [3.563, 1.726, 10.938], [8.265, 1.59, 6.337], [5.105, 7.771, 8.72], [0.924, 7.167, 10.656], [4.526, 2.954, 10.301], [7.824, 10.05, 10.072], [0.289, 7.352, 5.302], [3.415, 0.221, 6.162], [0.058, 6.407, 11.769], [2.625, 0.169, 10.802], [9.588, 9.929, 8.166], [6.452, 8.655, 18.499], [4.96, 0.716, 10.936], [8.827, 0.53, 12.329], [7.849, 1.303, 7.916], [10.303, 8.498, 8.216], [2.657, 5.803, 8.476], [1.602, 6.087, 9.68], [7.112, 9.356, 7.534], [8.732, 4.411, 6.328], [4.313, 8.902, 7.712], [8.168, 8.371, 5.3], [1.06, 1.783, 9.418], [1.817, 10.37, 13.2], [10.48, 8.112, 9.757], [4.19, 2.051, 7.852], [7.878, 3.098, 5.836], [4.353, 9.802, 18.246], [0.794, 5.78, 20.086], [8.218, 6.573, 17.017], [2.074, 1.944, 14.885], [0.787, 4.202, 23.698], [7.74, 3.222, 19.673], [4.288, 4.202, 23.699], [0.788, 9.451, 23.699], [9.54, 1.793, 21.689], [6.004, 0.727, 18.007], [7.629, 4.023, 15.878], [7.788, 9.45, 23.698], [9.64, 7.111, 19.64], [3.556, 2.404, 16.102], [2.419, 7.406, 19.573], [4.289, 9.45, 23.699], [2.606, 1.977, 19.451], [6.039, 9.768, 21.879], [6.037, 1.795, 21.69], [9.539, 9.767, 21.878], [7.507, 9.344, 16.186], [5.95, 3.514, 18.007], [0.948, 4.799, 18.095], [2.537, 8.3, 23.27], [4.285, 7.01, 23.636], [0.012, 8.971, 16.664], [9.539, 3.051, 23.272], [9.542, 0.887, 18.021], [4.289, 5.635, 22.169], [7.79, 4.201, 23.7], [7.791, 7.009, 23.639], [4.29, 1.761, 23.646], [6.339, 7.685, 16.448], [2.538, 4.52, 21.88], [2.688, 6.018, 18.124], [0.714, 8.405, 20.079], [9.539, 4.515, 21.876], [6.039, 3.05, 23.272], [9.539, 8.3, 23.27], [7.726, 0.682, 19.999], [0.788, 7.009, 23.643], [4.29, 0.388, 22.173], [2.533, 7.046, 21.685], [4.404, 5.78, 20.057], [0.789, 1.76, 23.645], [9.05, 8.882, 18.928], [9.974, 7.025, 16.166], [7.787, 10.208, 18.064], [2.54, 1.798, 21.691], [0.896, 3.153, 19.518], [9.535, 2.276, 19.544], [2.538, 3.052, 23.274], [0.89, 0.662, 19.921], [0.246, 6.794, 18.03], [4.247, 4.687, 18.248], [6.04, 4.518, 21.881], [6.039, 7.044, 21.687], [6.029, 2.072, 19.564], [4.69, 8.773, 16.542], [4.252, 8.327, 19.713], [9.511, 4.043, 18.176], [7.79, 0.385, 22.172], [0.788, 5.637, 22.169], [7.749, 6.123, 19.869], [4.274, 4.362, 16.039], [7.788, 1.759, 23.641], [0.79, 0.388, 22.172], [4.255, 0.615, 20.025], [7.791, 5.635, 22.17], [9.542, 7.043, 21.687], [6.038, 8.3, 23.269], [2.54, 9.772, 21.882], [6.445, 0.482, 15.192], [0.442, 9.752, 18.513], [9.66, 3.97, 14.814], [2.378, 9.119, 18.301], [0.943, 9.679, 14.996], [3.276, 1.049, 17.62], [4.988, 7.657, 13.665], [4.195, 3.185, 19.713], [0.449, 5.252, 16.114], [5.815, 6.115, 17.838], [0.401, 2.118, 12.9], [5.953, 4.236, 14.835], [5.242, 2.245, 15.031], [9.745, 7.287, 14.186], [6.423, 4.018, 12.878], [7.628, 4.654, 17.845], [6.018, 6.348, 14.938], [5.904, 7.127, 19.663]]}, "structure_after_r2SCAN": {"cell_angstrom": [10.5, 10.5, 29.0], "elements": "Si O Si O O O O O O Si O O O O Si Si O Si O Si O O O O Si O Si Si O O Si O O Si Si Si O O O Si O Si O O O Si Si Si Si O O O O O O O O O O O Si Si O O Si O O Si O O O O Hf O O O O O O O O O O O Hf Hf Hf O Hf O O O O O Hf Hf O O Hf O Hf O O O Hf O O O O Hf Hf O O Hf O O O O Hf Hf O O Hf Hf O O Hf O O Hf O O O Hf Hf O O O Hf O Hf O Hf O Ag Sn Ag O Ag O Ag O O O O Sn O O O Sn O Sn", "tags": "111010101100101011100001100001100000100110101101111001101110001000011100111121222112111212221112212122221211222122212111211211122111122112212222111111111111111111", "positions_angstrom": [[5.27, 9.661, 11.317], [10.355, 1.236, 10.383], [2.57, 9.463, 11.83], [9.895, 1.526, 6.229], [7.374, 4.898, 10.322], [2.95, 8.216, 5.507], [4.092, 9.061, 12.352], [3.954, 6.67, 8.932], [8.806, 3.085, 11.704], [9.693, 1.732, 11.77], [7.539, 0.433, 5.46], [5.524, 9.154, 5.432], [1.912, 8.056, 11.462], [8.316, 4.594, 7.872], [8.088, 9.657, 11.636], [4.426, 3.384, 8.755], [3.2, 1.922, 12.54], [7.012, 5.18, 8.756], [2.172, 2.42, 10.339], [0.412, 2.685, 6.772], [1.203, 8.597, 7.418], [1.874, 0.763, 8.396], [1.94, 2.366, 6.355], [8.266, 5.603, 12.617], [9.31, 6.83, 12.596], [10.326, 4.081, 6.207], [7.068, 9.426, 5.902], [8.041, 10.284, 8.502], [0.317, 2.795, 8.401], [5.361, 8.62, 10.077], [1.869, 1.419, 13.278], [9.375, 7.399, 7.452], [2.1, 6.208, 7.001], [9.219, 7.242, 5.835], [4.06, 9.236, 6.161], [2.875, 1.327, 7.206], [2.778, 2.977, 17.509], [3.12, 4.274, 8.426], [8.546, 5.795, 5.51], [7.688, 4.309, 11.807], [6.593, 9.518, 12.263], [1.636, 7.568, 6.228], [8.783, 8.242, 11.956], [5.764, 4.244, 8.401], [6.458, 6.759, 8.497], [3.59, 1.659, 10.929], [8.265, 1.59, 6.337], [5.106, 7.768, 8.715], [0.902, 7.11, 10.612], [4.519, 2.91, 10.289], [7.816, 10.004, 10.066], [0.289, 7.352, 5.302], [3.415, 0.221, 6.162], [0.022, 6.3, 11.664], [2.729, 0.069, 10.714], [9.588, 9.929, 8.166], [6.656, 8.189, 18.297], [5.019, 0.696, 11.008], [8.85, 0.431, 12.303], [7.849, 1.303, 7.916], [10.303, 8.498, 8.216], [2.657, 5.803, 8.476], [1.572, 6.039, 9.638], [7.112, 9.356, 7.534], [8.732, 4.411, 6.328], [4.313, 8.902, 7.712], [8.168, 8.371, 5.3], [1.063, 1.77, 9.406], [1.757, 10.248, 13.046], [10.481, 8.111, 9.754], [4.19, 2.051, 7.852], [7.878, 3.098, 5.836], [4.552, 9.331, 18.032], [0.994, 5.295, 19.858], [8.41, 6.102, 16.804], [2.082, 1.66, 14.85], [1.001, 3.7, 23.469], [7.956, 2.742, 19.461], [4.503, 3.7, 23.469], [1.002, 8.949, 23.47], [9.754, 1.291, 21.46], [6.218, 0.26, 17.775], [7.768, 3.616, 15.664], [8.003, 8.948, 23.469], [9.838, 6.633, 19.424], [3.717, 1.95, 15.916], [2.618, 6.923, 19.355], [4.504, 8.949, 23.469], [2.804, 1.494, 19.236], [6.253, 9.266, 21.65], [6.251, 1.293, 21.46], [9.754, 9.266, 21.649], [7.704, 8.89, 15.967], [6.166, 3.056, 17.82], [1.145, 4.315, 17.873], [2.752, 7.798, 23.04], [4.499, 6.509, 23.407], [0.227, 8.489, 16.47], [9.754, 2.549, 23.042], [9.753, 0.404, 17.786], [4.503, 5.134, 21.939], [8.005, 3.699, 23.47], [8.005, 6.507, 23.41], [4.504, 1.259, 23.416], [6.533, 7.234, 16.23], [2.752, 4.018, 21.651], [2.884, 5.535, 17.916], [0.918, 7.921, 19.871], [9.754, 4.013, 21.647], [6.253, 2.548, 23.043], [9.754, 7.798, 23.04], [7.945, 0.202, 19.766], [1.003, 6.507, 23.413], [4.504, -0.113, 21.944], [2.747, 6.544, 21.456], [4.624, 5.296, 19.84], [1.004, 1.258, 23.415], [9.247, 8.398, 18.724], [10.171, 6.546, 15.969], [7.999, 9.727, 17.833], [2.755, 1.296, 21.461], [1.088, 2.663, 19.301], [9.734, 1.781, 19.32], [2.753, 2.55, 23.044], [1.089, 0.172, 19.7], [0.446, 6.315, 17.823], [4.444, 4.21, 18.051], [6.254, 4.016, 21.651], [6.254, 6.542, 21.458], [6.238, 1.588, 19.341], [4.903, 8.346, 16.314], [4.458, 7.831, 19.48], [9.708, 3.539, 17.929], [8.004, -0.116, 21.942], [1.002, 5.136, 21.94], [7.951, 5.628, 19.628], [4.433, 3.915, 15.883], [8.003, 1.257, 23.412], [1.004, -0.114, 21.943], [4.473, 0.124, 19.8], [8.005, 5.133, 21.94], [9.756, 6.541, 21.458], [6.253, 7.799, 23.039], [2.754, 9.27, 21.652], [6.579, 0.042, 14.965], [0.647, 9.26, 18.305], [9.838, 3.364, 14.739], [2.58, 8.636, 18.096], [0.922, 9.377, 14.777], [3.473, 0.568, 17.404], [4.978, 7.39, 13.555], [4.398, 2.687, 19.498], [0.646, 4.795, 15.891], [6.003, 5.658, 17.615], [0.39, 2.018, 12.882], [6.07, 3.854, 14.662], [5.376, 1.834, 14.814], [9.824, 7.096, 14.08], [6.46, 3.772, 12.711], [7.829, 4.198, 17.643], [6.077, 5.965, 14.732], [6.109, 6.646, 19.436]]}, "run_times": ["melt and quench of 2 cells with the learned potential PET-MAD, 64 runs (162 atoms): 2,588 to 4,811 s each on 4 vCPUs (AMD EPYC, Intel Xeon).", "r²SCAN relaxation, 127 runs (162 atoms): 123 to 1,212 s each on 16 vCPUs (AMD EPYC, Intel Xeon).", "HSE06 single point, 3 runs (162 atoms): 427 to 565 s each on 16 vCPUs (AMD EPYC)."]}